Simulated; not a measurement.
{"material": "amorphous H₃₈Si₃₄N₂₈ at 1.779 g/cm³", "family": "covalent amorphous films", "design": {"base": "Si", "second": "H", "second_percent": 38, "third": "N", "third_percent": 28, "fourth": null, "fourth_percent": 0, "packing": 73}, "nominal_atomic_percent": {"H": 38.0, "N": 28.0, "Si": 34.0}, "method": "One cell of this glass, which learned potentials quenched from the melt and DFT then relaxed. One cell's values scatter about the glass's. Springs hindered gas molecules from forming while it was hot, and where there is Si they also hinder any O from bonding to C or H. The density is an input. So fast a quench leaves far more dangling bonds than a real film has, and the composition may really crystallise or unmix. VASP then calculated the cells in r²SCAN+rVV10 at one k-point, without spin. A learned potential proposes how the ions follow a strain or a field, and directions in which it slides are pinned. That can leave one cell's modulus a fifth too high. The moduli are Voigt's averages, an upper bound. Neighbours are counted within 0.4 Å of the sum of their covalent radii but not across four-membered rings, and their means are over the atoms other than hydrogen. The mean bond length averages each kind of bond's median, and leaves out bonds to hydrogen. The formation energy is from the elements' crystals and molecules, with no correction. The electrons' responses are plain r²SCAN's. The spectrum is of independent electrons on a finer mesh, with the empty bands raised by HSE06's shift. The index is at 633 nm, from ε∞ in a finite field, with that spectrum's dispersion.", "check_against_measurements": {"summary": "Against measurements on deposited films, at their measured densities, this method's mean error, and its root-mean-square error in a change, were: Young's modulus 15% high and 31% (9 cases, and 4 with no value); index 31% high and 76% (10 cases, and 7 with no value); dielectric constant κ 4% low and 23% (13 cases, and 1 with no value). Over amorphous materials of all sorts, they were 1% high and 2% for 50 bond lengths, and 1% high and 13% for 53 coordination numbers. The index did no better than predicting no change. No formation energy or thermal conductivity was compared.", "properties": {"Young's modulus": {"bar": "missed, with an error in a change of 31%, against a bar of 22% and 143% for predicting no change", "least_change_taken_as_resolved": "37%"}, "dielectric constant κ": {"bar": "missed, with an error in a change of 23%, against a bar of 15% and 40% for predicting no change", "least_change_taken_as_resolved": "27%"}, "mean bond length": {"bar": "missed, with an error in a change of 2.7% among films, against a bar of 2% and 22% for predicting no change", "least_change_taken_as_resolved": "4%"}, "mean coordination number": {"bar": "missed, with an error in a change of 13% (15% among films), against a bar of 10% and 69% for predicting no change", "least_change_taken_as_resolved": "17%"}}, "failed": {"refractive index": "an error in a change of 76%, against a bar of 3.5% and 18% for predicting no change"}}, "atoms_in_the_cell": {"H": 52, "N": 38, "Si": 47}, "density_g_per_cm3": 1.779, "youngs_modulus_gpa": 39.4, "mean_coordination": 3.529, "mean_bond_length_angstrom": 1.791, "formation_energy_ev_per_atom": -0.518, "pressure_gpa": -1.067, "static_dielectric_constant": 5.032, "refractive_index": 1.947, "bulk_modulus_gpa": 28.187, "shear_modulus_gpa": 15.548, "electronic_dielectric_constant": 3.29, "hse06_gap_between_levels_at_gamma_ev": 1.937, "failures": [], "structure_from_the_learned_potential": {"cubic_cell_side_angstrom": 12.114, "positions_angstrom": {"H": [[10.235, 9.162, 4.861], [9.662, 1.742, 0.373], [3.159, 10.907, 11.917], [8.941, 4.977, 7.846], [2.38, 0.722, 4.778], [5.299, 4.761, 2.195], [4.718, 10.52, 8.862], [6.153, 3.872, 11.021], [7.832, 11.619, 7.438], [11.569, 0.096, 11.478], [3.3, 1.166, 9.573], [1.81, 0.341, 11.322], [1.647, 7.362, 8.879], [6.156, 2.679, 6.774], [8.631, 2.629, 4.971], [5.579, 0.589, 7.671], [1.509, 11.692, 8.434], [0.177, 6.158, 7.953], [1.558, 9.146, 11.881], [4.07, 2.828, 0.493], [8.697, 3.174, 2.867], [5.225, 1.034, 5.259], [3.482, 5.039, 10.607], [11.705, 0.256, 4.41], [6.89, 0.292, 9.514], [11.271, 11.831, 8.088], [11.745, 3.852, 8.251], [8.897, 2.648, 10.399], [4.261, 11.202, 3.745], [9.984, 6.013, 11.956], [1.67, 10.257, 5.894], [7.282, 2.971, 8.863], [4.131, 2.664, 2.91], [11.877, 8.557, 8.006], [10.446, 10.831, 1.115], [9.116, 9.239, 6.766], [2.035, 5.155, 6.64], [10.136, 4.831, 1.964], [0.553, 1.328, 2.49], [11.256, 10.538, 3.23], [6.941, 4.872, 5.144], [5.565, 11.346, 11.94], [8.779, 0.304, 1.931], [9.831, 3.495, 6.816], [1.569, 10.283, 3.062], [10.349, 6.93, 9.824], [10.15, 0.934, 6.116], [4.031, 6.856, 11.375], [3.727, 0.713, 1.575], [9.248, 0.019, 9.338], [7.221, 11.69, 4.094], [10.143, 9.91, 10.865]], "N": [[3.383, 9.019, 1.671], [6.14, 9.426, 4.684], [3.29, 8.798, 7.432], [6.153, 8.943, 7.38], [5.199, 6.936, 5.691], [3.33, 1.559, 6.998], [7.866, 9.927, 9.488], [5.978, 10.286, 2.252], [8.712, 9.974, 2.893], [11.282, 2.848, 4.766], [2.173, 3.55, 8.914], [7.663, 5.691, 2.804], [0.313, 1.622, 9.514], [9.501, 5.088, 4.699], [0.512, 2.43, 0.101], [6.468, 6.124, 0.312], [0.554, 3.93, 2.525], [3.36, 8.801, 4.484], [1.097, 7.704, 3.217], [2.026, 3.273, 5.012], [4.63, 3.351, 8.814], [3.813, 6.026, 8.196], [1.2, 7.655, 6.002], [5.212, 7.273, 2.817], [0.214, 5.436, 4.803], [8.057, 10.641, 0.146], [10.55, 7.086, 6.29], [8.28, 4.005, 0.453], [8.41, 7.989, 11.372], [5.978, 7.892, 10.042], [6.387, 5.132, 7.687], [7.905, 7.332, 5.423], [8.052, 5.514, 10.203], [4.368, 10.941, 6.282], [8.185, 7.379, 8.193], [0.604, 1.271, 6.611], [2.962, 5.977, 4.419], [5.909, 8.745, 0.411]], "Si": [[2.3, 8.94, 6.054], [9.47, 2.995, 11.719], [6.424, 8.159, 5.824], [8.614, 4.412, 2.082], [6.152, 3.442, 8.039], [7.952, 11.567, 8.91], [6.116, 5.971, 2.018], [4.905, 5.651, 6.872], [5.087, 8.763, 1.904], [11.428, 1.257, 5.455], [8.703, 9.641, 10.982], [11.461, 7.394, 2.789], [3.471, 2.171, 1.681], [7.121, 10.324, 3.535], [10.783, 6.237, 4.775], [3.316, 2.258, 8.586], [4.242, 7.108, 4.291], [6.41, 10.401, 0.567], [4.583, 10.202, 4.748], [0.518, 3.823, 4.287], [0.392, 0.514, 8.163], [7.034, 8.549, 8.817], [1.14, 2.46, 1.713], [11.779, 5.121, 1.594], [9.029, 7.767, 6.698], [11.726, 3.829, 11.588], [10.29, 9.433, 3.416], [7.922, 5.787, 4.549], [3.514, 4.646, 9.197], [9.768, 3.495, 5.344], [3.092, 7.54, 8.623], [9.045, 11.027, 1.51], [7.164, 4.808, 11.518], [6.721, 7.609, 11.58], [9.293, 6.62, 10.801], [7.834, 5.71, 8.466], [3.013, 9.442, 12.068], [2.245, 8.981, 2.969], [1.392, 6.665, 4.585], [12.031, 7.36, 7.152], [4.229, 8.061, 10.519], [4.665, 9.825, 7.567], [3.015, 4.655, 5.653], [0.505, 3.361, 9.333], [4.661, 0.537, 6.529], [2.088, 1.732, 5.825], [0.534, 1.057, 11.156]]}}, "structure_relaxed_by_dft": {"cubic_cell_side_angstrom": 12.114, "positions_angstrom": {"H": [[10.166, 9.909, 5.25], [9.657, 1.805, 0.582], [3.322, 10.97, 11.9], [8.88, 4.908, 7.847], [2.369, 0.787, 4.713], [5.235, 4.768, 2.245], [4.679, 10.523, 8.915], [6.145, 3.786, 11.062], [7.876, 11.552, 7.482], [11.247, 12.111, 11.243], [3.323, 1.095, 9.541], [1.53, 11.994, 11.211], [1.65, 7.377, 8.966], [6.064, 2.708, 6.681], [8.635, 2.818, 5.128], [5.578, 0.625, 7.676], [1.521, 11.598, 8.226], [0.213, 6.137, 7.909], [1.611, 9.265, 11.906], [3.971, 2.692, 0.518], [8.679, 3.292, 2.892], [5.232, 1.025, 5.254], [3.449, 5.047, 10.603], [11.563, 0.343, 4.415], [6.85, 0.22, 9.523], [11.261, 11.774, 7.924], [11.72, 3.778, 8.322], [8.883, 2.569, 10.544], [4.283, 11.253, 3.744], [10.039, 5.891, 11.881], [1.661, 10.276, 5.885], [7.26, 2.929, 8.763], [4.087, 2.375, 2.906], [11.919, 8.541, 7.999], [10.558, 10.578, 1.162], [9.124, 9.228, 6.889], [2.0, 5.229, 6.652], [10.128, 5.033, 2.008], [0.506, 1.014, 2.52], [11.139, 10.908, 3.381], [6.955, 4.926, 5.152], [5.717, 11.363, 11.91], [9.01, 0.215, 1.903], [10.023, 3.785, 6.822], [1.704, 10.474, 3.062], [10.275, 6.87, 9.739], [10.1, 1.132, 6.19], [3.954, 6.892, 11.386], [3.865, 0.472, 1.457], [9.234, 12.091, 9.429], [7.178, 11.755, 4.129], [10.207, 9.761, 10.842]], "N": [[3.431, 9.089, 1.664], [6.14, 9.468, 4.706], [3.27, 8.785, 7.428], [6.127, 8.955, 7.414], [5.172, 6.981, 5.702], [3.315, 1.563, 6.967], [7.866, 9.872, 9.546], [6.065, 10.267, 2.248], [8.743, 9.982, 3.021], [11.268, 2.942, 4.733], [2.155, 3.491, 8.928], [7.625, 5.762, 2.799], [0.352, 1.476, 9.445], [9.504, 5.216, 4.633], [0.477, 2.09, 0.084], [6.413, 6.082, 0.313], [0.682, 3.666, 2.431], [3.377, 8.851, 4.487], [1.071, 7.92, 3.206], [2.002, 3.343, 5.025], [4.602, 3.337, 8.78], [3.775, 6.019, 8.201], [1.187, 7.651, 5.954], [5.198, 7.3, 2.816], [0.195, 5.504, 4.566], [8.168, 10.514, 0.211], [10.55, 7.094, 6.274], [8.313, 4.057, 0.484], [8.4, 7.895, 11.363], [5.948, 7.861, 10.053], [6.326, 5.123, 7.673], [7.895, 7.385, 5.44], [7.992, 5.464, 10.2], [4.364, 10.952, 6.309], [8.135, 7.334, 8.19], [0.588, 1.324, 6.557], [2.938, 6.041, 4.39], [5.913, 8.739, 0.39]], "Si": [[2.275, 8.945, 6.041], [9.508, 3.002, 11.826], [6.415, 8.199, 5.845], [8.724, 4.547, 2.107], [6.105, 3.425, 7.976], [7.951, 11.508, 8.963], [6.084, 5.963, 2.033], [4.864, 5.691, 6.867], [5.125, 8.786, 1.908], [11.364, 1.364, 5.45], [8.759, 9.542, 11.01], [11.319, 7.808, 2.755], [3.443, 1.886, 1.658], [7.154, 10.376, 3.575], [10.777, 6.399, 4.629], [3.299, 2.216, 8.58], [4.227, 7.165, 4.281], [6.5, 10.382, 0.567], [4.587, 10.247, 4.758], [0.515, 3.848, 4.172], [0.398, 0.446, 8.044], [7.018, 8.519, 8.838], [1.098, 2.11, 1.701], [0.464, 5.092, 1.384], [9.036, 7.762, 6.728], [11.848, 3.626, 11.629], [10.342, 9.71, 3.782], [7.908, 5.86, 4.526], [3.478, 4.611, 9.198], [9.818, 3.676, 5.363], [3.084, 7.548, 8.643], [9.179, 10.894, 1.574], [7.148, 4.749, 11.548], [6.711, 7.554, 11.589], [9.286, 6.528, 10.785], [7.786, 5.667, 8.469], [3.072, 9.522, 12.081], [2.262, 9.111, 2.953], [1.353, 6.76, 4.445], [12.03, 7.348, 7.117], [4.235, 8.094, 10.549], [4.634, 9.837, 7.605], [2.929, 4.737, 5.619], [0.488, 3.227, 9.378], [4.655, 0.549, 6.526], [2.078, 1.776, 5.79], [0.374, 0.795, 11.062]]}}, "run_times": ["melt and quenches on learned NEPs in LAMMPS, and an anneal on PET-MAD-S 1.6, 6 runs (136 to 137 atoms): 5,673 to 8,978 s each on 4 vCPUs (AMD EPYC).", "r²SCAN+rVV10 relaxation in VASP, 6 runs (136 to 137 atoms): 681 to 2,514 s each on 16 vCPUs (AMD EPYC, Intel Xeon).", "r²SCAN response to a field in VASP, 4 runs (136 to 137 atoms): 801 to 1,603 s each on 16 vCPUs (AMD EPYC, Intel Xeon).", "r²SCAN response to a field in VASP (again, by damped steps, as the Born charges had missed their sum rule), 3 runs (136 to 137 atoms): 1,883 to 2,993 s each on 16 vCPUs (AMD EPYC).", "r²SCAN+rVV10 force constants in VASP, 4 runs (136 to 137 atoms): 667 to 1,133 s each on 16 vCPUs (AMD EPYC).", "r²SCAN+rVV10 elastic constants in VASP, 6 runs (136 to 137 atoms): 1,201 to 2,112 s each on 16 vCPUs (AMD EPYC, Intel Xeon).", "HSE06 levels in VASP, 4 runs (136 to 137 atoms): 94 to 193 s each on 16 vCPUs (AMD EPYC).", "r²SCAN optical spectrum in VASP, 4 runs (136 to 137 atoms): 443 to 972 s each on 16 vCPUs (AMD EPYC, Intel Xeon)."]}